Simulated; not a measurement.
{"formula": "Li3InF6", "space_group": "P2_1/c", "property": "relaxed structure and formation energy", "method": {"name": "r²SCAN", "program": "dft", "known_error": "On oxides and halides in our tests, it missed measured formation enthalpies by 0.07 eV per atom and volumes by 1% on average. Its competing phases and elements may have used any of our builds. Put on one zero, their energies agreed within 0.13 meV per atom in nine of ten, but about one magnetic run in fifty ended in another state."}, "notes": ["A learned potential took the relaxation's first steps, and DFT finished it. No distortion of lower symmetry was looked for, except any that an order of spins or orbitals brings, so the crystal may be unstable against one.", "The hull is built from a list of measured and predicted phases of these elements, in the same method. Most of those were relaxed by a learned potential and then loosely by DFT, which in a few left the potential's cell as it was.", "A label such as Li1 counts that element's sites, in the structure's order.", "The formation energy is relative to bcc Li, tetragonal In and F₂ molecules.", "The gap of a halide in r²SCAN is typically 25 to 35% too narrow, by our tests."], "structure": {"cell": {"a": 5.154, "b": 5.179, "c": 9.444, "beta": 122.43}, "sites": [["Li", "2a", 0, 0, 0], ["Li", "4e", 0.239, 0.023, 0.7333], ["In", "2d", 0.5, 0, 0.5], ["F", "4e", 0.0935, 0.1796, 0.4393], ["F", "4e", 0.2354, 0.6692, 0.4044], ["F", "4e", 0.4109, 0.1188, 0.2653]], "relaxed_in": "r²SCAN", "before_relaxation": {"source": "a calculated one from the Alexandria database", "space_group": "P2_1/c", "cell": {"a": 5.274, "b": 5.264, "c": 9.679, "beta": 122.57}, "sites": [["Li", "2a", 0, 0, 0], ["Li", "4e", 0.2413, 0.021, 0.7336], ["In", "2d", 0.5, 0, 0.5], ["F", "4e", 0.0958, 0.1787, 0.4404], ["F", "4e", 0.2362, 0.6709, 0.4041], ["F", "4e", 0.4113, 0.1203, 0.2679]]}}, "values": {"formation_energy_eV_per_atom": -2.997, "energy_above_hull_meV_per_atom": 43, "cohesive_energy_eV_per_atom": 4.24, "band_gap_eV": 6.24, "gap_is_direct": false, "least_direct_gap_eV": 6.28, "density_g_per_cm3": 3.9, "volume_Å3_per_atom": 10.64, "magnetic_order": "none", "dimensions_of_bonding": 3, "is_polar": false, "nearest_neighbours_Å": {"Li–F": 1.9, "In–F": 2.07}, "neighbours": {"Li1": "6 F (2 at 1.90, 2 at 2.06 and 2 at 2.33 Å) [LiF₆ octahedron, uneven bonds, angles 80 to 100°]", "Li2": "6 F (4 at 1.91 to 2.01 and 2 at 2.59 to 2.61 Å) [1 more F at 2.88 Å]", "In": "6 F (4 at 2.07 and 2 at 2.10 Å) [InF₆ octahedron, angles 85 to 95°]", "F1": "3 Li (1 at 1.90, 1 at 1.92 and 1 at 2.59 Å) and 1 In at 2.07 Å", "F2": "3 Li (1 at 1.91, 1 at 2.06 and 1 at 2.61 Å) and 1 In at 2.07 Å", "F3": "3 Li (1 at 1.94, 1 at 2.01 and 1 at 2.33 Å) and 1 In at 2.10 Å"}, "shortest_distances_of_other_pairs_Å": {"Li–Li": 3.09, "Li–In": 3.14}, "lowest_mixture_of_other_formulas": [{"formula": "LiInF4", "space_group": "I4_1/a", "share_of_atoms": 0.6, "formation_energy_eV_per_atom": -2.953, "structure_is_from": "our own calculations"}, {"formula": "LiF", "space_group": "Fm-3m", "share_of_atoms": 0.4, "formation_energy_eV_per_atom": -3.171, "structure_is_from": "the Materials Project"}], "energy_above_that_mixture_meV_per_atom": 43}, "notes_on_the_results": {"notes": ["Through its 6 F, Li1 shares faces with 2 Li, and corners with 6 Li (Li–F–Li 102 to 119°) and 6 In. Through its 6 F, Li2 shares a face with 1 Li, edges with 1 Li and 2 In, and corners with 7 Li (Li–F–Li 102 to 133°) and 2 In. Through its 6 F, In shares edges with 4 Li, and corners with 10 Li.", "Learned potentials relaxed some other structures of this formula and put them higher, and DFT didn't calculate them. The nearest is in space group Fm-3m, and is estimated to lie about 260 meV per atom higher.", "The relaxed crystal is itself among the listed phases, one from Alexandria.", "No moments survive from a start with parallel spins.", "The band gap is indirect, from a point near k = (0.43, 0, −0.22) to Γ. The least direct gap lies at Γ. Here k is in the reciprocal axes of the conventional cell."]}, "run_times": {"relaxation_and_ground_state": ["The learned potential PET-MAD, first guess at the structure, which DFT may not use (20 atoms): 9 s on 4 vCPUs (AMD EPYC).", "r²SCAN single point (20 atoms, 48 k-points, spin-polarised): 17 s on 4 vCPUs (Intel Xeon).", "r²SCAN single point (20 atoms, 200 k-points): 8 s on 16 vCPUs (Intel Xeon).", "r²SCAN relaxation (20 atoms, 48 k-points, 4 steps): 5 s on 16 vCPUs (Intel Xeon).", "r²SCAN single point with band energies (20 atoms, 48 k-points, bands at 96 k-points): 5 s on 16 vCPUs (AMD EPYC).", "r²SCAN single point with band energies (20 atoms, 48 k-points, bands at 30 k-points): 16 s on 4 vCPUs (Intel Xeon).", "Together these used 7.6 vCPU-minutes."]}}